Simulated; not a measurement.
{"formula": "CuSbSe", "space_group": "Pnma", "property": "Mössbauer parameters", "of": {"nucleus": "121Sb"}, "method": {"name": "r²SCAN", "program": "dft", "known_error": "In our tests its isomer shifts missed 16 measured ones by 0.5 mm/s on average, and its quadrupole couplings missed 83 measured ones of various elements, three of them Sb's, by 10% in the median."}, "notes": ["The parameters are for atoms at rest. Velocities are for the γ ray of 37.13 keV. The coupling is eQVzz, for the ground level's tabulated quadrupole moment Q of −543 mb (Stone, IAEA, INDC(NDS)-0833, 2021).", "The isomer shift is against InSb, from the density at the nucleus by a straight line that is fitted to the measured shifts of 16 sites. In our tests that line put InSb itself at +0.47 mm/s, and not at zero. How well it ranks similar crystals hasn't been tested.", "Spin–orbit coupling is left out, which can move the gradients at and beside Sb. In our tests it moved some heavy elements' by next to nothing, and Bi's in Bi₂Se₃ by over half.", "Where the asymmetry is near 1, the signs and Vzz's axis say little.", "The remaining notes are on the crystal's structure and ground state.", "r²SCAN puts Cu's and Ag's filled d levels too high, so such a compound's gap is typically 0.6 to 1.1 eV too narrow, and can close."], "structure": {"cell": {"a": 12.319, "b": 4.122, "c": 5.862}, "sites": [["Cu", "4c", 0.1805, 0.25, 0.0625], ["Sb", "4c", 0.0173, 0.25, 0.3347], ["Se", "4c", 0.3223, 0.25, 0.3449]], "relaxed_in": "r²SCAN", "starting_structure": "a guess, made by putting other elements into another crystal's structure, and relaxing or resizing it with learned potentials"}, "values": {"sites": {"Sb": {"isomer_shift_mm_per_s": -1.91, "quadrupole_coupling_mm_per_s": 9.39, "Vzz_1e21_V_per_m2": 21.4, "asymmetry": 1.0}}}, "ground_state": {"method": "r²SCAN", "program": "dft", "energy_above_hull_meV_per_atom": 0, "magnetic_order": "none"}, "notes_on_the_results": {"notes": ["At Sb the asymmetry is so near 1 that the quadrupole coupling and Vzz have no sign.", "By Löwdin's projections, Sb's valence shell holds 1.75 s and 3.09 p electrons, of which the p orbital along the axis of Vzz holds 0.85 electrons, and the two across it 1.12 each on average. These counts move charge from anions to cations, so they compare only between sites with like neighbours, and to about 0.03 electron. In our tests such counts followed large changes of a gradient, but not always those of about 10%. In a few test crystals an s electron was worth about −19 mm/s of shift, and a p electron +1."]}, "run_times": {"this_property": ["r²SCAN single point with electric field gradients (12 atoms, 640 k-points): 23 s on 16 vCPUs (AMD EPYC).", "r²SCAN single point with electric field gradients (12 atoms, 288 k-points): 36 s on 4 vCPUs (AMD EPYC).", "r²SCAN single point (12 atoms, 288 k-points): 76 s on 4 vCPUs (AMD EPYC).", "Together these used 14 vCPU-minutes."]}}